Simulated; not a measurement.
{"formula": "Rb2AgF5", "space_group": "P4/mmm", "property": "lattice thermal conductivity", "of": {"temperature_K": 300}, "method": {"name": "the phonons' Boltzmann equation with three-phonon, four-phonon and isotope scattering but none by spins, and wave-like tunnelling between branches, on forces from r²SCAN", "program": "The DFT code, phono3py 4.13 and FourPhonon 1.3, with our own scripts for the force constants", "known_error": "In our tests near 300 K, some in PBEsol, crystals that were too anharmonic for this method or had imaginary modes came out at 0.3 to 4 times the measured value."}, "notes": ["The crystal is taken as perfectly ordered, and any mixing of its elements on one kind of site, as in a solid solution, would usually lower the conductivity, and greatly if their masses differ widely.", "The forces are those of the antiferromagnetic state that was calculated, at 0 K. Heat that the spins carry is left out, and so is their scattering of phonons. That scattering would lower the lattice's part, above all where the spins are disordered. In our test at 300 K, MnF₂, MnO and MnTe, and NiO and Fe₂O₃ with a U, came out at 0.7 to 1.4 times their measured conductivities, but Cr₂O₃ at 3.4 times.", "Wavevectors q are in the reciprocal axes of the conventional cell.", "The remaining notes are on the crystal's structure and ground state.", "r²SCAN can choose the wrong magnetic order, or give one to a crystal that really has none."], "caution": "Some of these results are doubtful; see the notes after them.", "values": {"conductivity_W_per_m_K": null}, "structure": {"cell": {"a": 6.241, "c": 4.093}, "sites": [["Rb", "2e", 0, 0.5, 0.5], ["Ag", "1a", 0, 0, 0], ["F", "1b", 0, 0, 0.5], ["F", "4j", 0.2331, 0.2331, 0]], "relaxed_in": "r²SCAN", "starting_structure": "a calculated one from the Alexandria database"}, "ground_state": {"method": "r²SCAN", "program": "dft", "energy_above_hull_meV_per_atom": 5, "magnetic_order": "antiferromagnetic"}, "notes_on_the_results": {"notes": ["The conductivity isn't settled, since at 300 K the calculated widths of its phonons are on average 20.2% of their frequencies, counting none as over 100%, and we trust this perturbation theory only up to 8%. Without four-phonon scattering, whose calculated rates are unsure once they are so high, the mean width would be 12.8%. The fitted force constants give no imaginary phonon.", "The solution itself came to 0.65 W/(m K), as a mean over directions. That and the figures below may be far off, and count as no values. In our tests, crystals that were too anharmonic mostly came out at 0.4 to 0.9 times their measured conductivities, but CuI at 4 times. The force constants were fitted to the forces in 44 randomly displaced supercells, with Born charges found by perturbation theory with PBEsol+U, on the crystal as relaxed in that, with a U of 5 eV on Ag.", "By direction, the solution came to 0.41 W/(m K) in the plane of a and b, and 1.13 along c.", "The heat capacity is 1.89 MJ/(m³ K). In displacements as large as classical thermal motion's, the cubic forces are 25% of the harmonic ones. The strongest bonds set that figure, which says little of a loosely held atom. Over all the modes, most of which carry little heat, the phonons' widths are on average 20.2% of their frequencies, and would be 12.8% without four-phonon scattering. Four-phonon collisions make 28% of the scattering of those that carry the heat.", "Half of the heat is carried by phonons below 83 cm⁻¹, and nine tenths below 481, in a spectrum that reaches 574 and whose widest gap runs from 360 to 392. Half is carried by free paths of over 1.5 nm, in modes that hold 4.0% of the heat capacity. Half is carried by phonons that are faster than 2.1 km/s, and half by those that live longer than 0.57 ps. These medians follow whichever modes still carry the heat, so more scattering can raise them. Those figures are of the mean over directions. In the worst one, half of the heat is carried by modes that hold 0.88% of the heat capacity, and the carriers' velocities have a median component that way of 1.1 km/s, and their lifetimes a median of 1.7 ps. In the best, those are 2.5%, 2.9 km/s and 0.40 ps.", "By frequency, in steps of 100 cm⁻¹ from zero, the shares of the heat are 53, 7, 13, 4, 15 and 8%. By branch, counted from the lowest at each wavevector, the first 6 carry 10, 12, 19, 3, 2 and 3%, and the other 18 together 51%.", "These are the 8 modes with the largest shares of the heat on this mesh of 1,215 wavevectors, each with its number of equivalent wavevectors, its frequency, speed and lifetime, and their joint share: branch 3 at q = (1/9, 0, 1/15), ×8, 30 cm⁻¹, 4.4 km/s, 2.7 ps, 3.2%; branch 3 at q = (0, 0, 1/15), ×2, 28 cm⁻¹, 4.8 km/s, 7.2 ps, 2.8%; branch 3 at q = (1/9, 0, 0), ×4, 18 cm⁻¹, 2.8 km/s, 9.6 ps, 2.7%; branch 2 at q = (1/9, 0, 1/15), ×8, 18 cm⁻¹, 2.2 km/s, 5.7 ps, 1.7%; branch 3 at q = (1/9, 1/9, 1/15), ×8, 32 cm⁻¹, 4.0 km/s, 1.7 ps, 1.5%; branch 3 at q = (1/9, 1/9, 0), ×4, 22 cm⁻¹, 2.5 km/s, 6.8 ps, 1.3%; branch 2 at q = (1/9, 1/9, 1/15), ×8, 21 cm⁻¹, 1.9 km/s, 5.3 ps, 1.1%; branch 2 at q = (1/9, 0, 0), ×4, 9 cm⁻¹, 1.4 km/s, 12 ps, 0.9%. The modes nearest Γ also stand for the longer waves that the mesh misses, so their shares, and those of the lowest frequencies, depend on the mesh. The four-phonon rates are sampled at random, so the lifetime and share of a mode that is scattered mostly that way can be far off.", "It would be 50% higher without four-phonon scattering, the same with one isotope of each element, and 7% lower by relaxation times, which treat every collision as resisting the flow. Tunnelling between modes gives 29% of it, or 0.19 W/(m K), which is left out of the shares of the heat above. Our own correction for the longest sound waves, which phono3py's mesh samples poorly, gives 5% of the conductivity. In grains of 100 nm, whose walls scatter every phonon, it is 0.63 W/(m K), or 97% as much. That includes 0.19 W/(m K) of tunnelling, which was calculated again with the walls' scattering added to the modes' widths. Of the heat in those grains, tunnelling aside, half is carried below 93 cm⁻¹ and nine tenths below 483, and the lowest three branches carry 38%. With tunnelling, the conductivity within such a grain is 0.39 W/(m K) along a, 0.39 along b and 1.09 along c. Tunnelling isn't calculated again for the mean values without four-phonon scattering and with one isotope of each element, but is held at 0.19 W/(m K).", "By the fitted force constants, the lowest optical mode at Γ is 55 cm⁻¹, moving the atoms mostly along c, with 100% of its kinetic energy on Rb; and the lowest mode of the waves that double the cell, at M, is 20 cm⁻¹, moving the atoms mostly perpendicular to c, with 91% of its kinetic energy on Rb. Under 40 cm⁻¹ the fit can be off by tens of cm⁻¹, and can hide a weak instability. A mode can be low because its atoms are heavy, so these shares needn't show which atom is held most loosely.", "At 300 K its phonons are strongly damped. Heat then also shifts their frequencies, which is left out, and can change the value by a third or more.", "A separate calculation of its harmonic spectrum, by frozen waves, found no imaginary mode at its own wavevectors.", "The remaining notes are on the crystal's structure and ground state.", "Without a U, the gap in r²SCAN of a compound with moments on an open d shell can be several times too narrow."]}, "run_times": {"this_property": ["Drawing of randomly displaced supercells: 1 s on 4 vCPUs (AMD EPYC).", "r²SCAN single point, 52 runs (spin-polarised): from 13 s to 3.1 min (both of those: 64 atoms, 4 k-points) on 16 vCPUs, summing to 45 min.", "PBEsol+U single point, 3 runs (16 atoms, spin-polarised): from 8 s (3×3×3 k-mesh) to 23 s (6×6×6 k-mesh) on 4 vCPUs (Intel Xeon), summing to 45 s.", "PBEsol+U relaxation (16 atoms, 4×4×4 k-mesh, spin-polarised, 6 steps): 10 s on 16 vCPUs (Intel Xeon).", "PBEsol+U single point with band energies, 3 runs (16 atoms, 5×5×5 k-mesh, spin-polarised): from 12 s (bands at 44 k-points) to 42 s (bands at 62 k-points) on 16 vCPUs (Intel Xeon), summing to 66 s.", "PBEsol+U DFPT permittivity and Born charges with their ground state (16 atoms, 5×5×5 k-mesh, 8×8×8 k-mesh for the field's response in a reduced basis, spin-polarised): 3.7 min on 16 vCPUs (Intel Xeon).", "phono3py and FourPhonon, phonon Boltzmann transport with three-phonon scattering and randomly sampled four-phonon processes, after a fit of force constants to given forces (8 atoms, 1,215 three-phonon q-points): 2.0 min on 16 vCPUs (AMD EPYC).", "Together these used 14 vCPU-hours."]}}